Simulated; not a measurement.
{"formula": "Ba3Ag4Al2", "space_group": "C2/m", "property": "plasma frequency and Fermi velocity", "method": {"name": "r²SCAN", "program": "The DFT code and BoltzTraP2 26.3.1", "known_error": "In our tests on 28 metals, its plasma frequencies missed the measured ones by 13% in the median and were mostly too high, most of all in the magnets Fe and FeSn, at 1.7 and 2.6 times the measured."}, "notes": ["BoltzTraP2 interpolated the bands from 614 irreducible k-points. The sums over the Fermi surface are at 300 K, without spin–orbit coupling. The plasma frequency is Drude's, unscreened. All electrons are taken to have one mean free path λ, which isn't calculated. Correlations that make electrons heavier are left out."], "values": {"plasma_frequency_eV": 2.6, "rms_fermi_velocity_1e5_m_per_s": 3.89, "resistivity_times_mean_free_path_1e-16_ohm_m2": 31.2, "lowest_plasma_frequency_eV": 2.02, "highest_plasma_frequency_eV": 2.91, "resistivity_times_mean_free_path_along_best_axis_1e-16_ohm_m2": 26.3, "resistivity_times_mean_free_path_along_worst_axis_1e-16_ohm_m2": 48.3}, "structure": {"cell": {"a": 12.477, "b": 4.797, "c": 9.533, "beta": 112.02}, "sites": [["Ba", "2a", 0, 0, 0], ["Ba", "4i", 0.3768, 0, 0.3124], ["Ag", "4i", 0.1394, 0, 0.42], ["Ag", "4i", 0.276, 0, 0.9267], ["Al", "4i", 0.3334, 0, 0.6742]], "relaxed_in": "r²SCAN", "starting_structure": "a calculated one from the Alexandria database"}, "ground_state": {"method": "r²SCAN", "program": "dft", "energy_above_hull_meV_per_atom": 55, "magnetic_order": "none"}, "notes_on_the_results": {"notes": ["The plasma frequency is 2.91 eV along b, 2.77 at 18° from c and 2.02 at 18° from the normal to the bc plane, with a root mean square of 2.60. On their own k-mesh, these sums have 0.50 states per eV and atom at the Fermi level.", "The resistivity times λ is 26.3 × 10⁻¹⁶ Ω m² along b, 26.8 at 19° from c and 48.3 at 19° from the normal to the bc plane, with a harmonic mean of 31.2."]}, "run_times": {"this_property": ["r²SCAN single point with band energies, 5 runs (9 atoms, 192 k-points): from 10 s (bands at 86 k-points) to 24 s (bands at 614 k-points) on 16 vCPUs (AMD EPYC), summing to 90 s.", "BoltzTraP2, band interpolation and Boltzmann transport, 3 runs (9 atoms, 6 bands): from 3 s (86 irreducible k-points) to 4 s (614 irreducible k-points) on 4 vCPUs (AMD EPYC), summing to 11 s.", "Together these used 25 vCPU-minutes."]}}